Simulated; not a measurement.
{"reaction": "SbH2Br → SbH2 + Br", "what": "Loss of Br from bromodihydridoantimony as a radical, in the gas", "about": "Each species is calculated as one uncharged molecule in vacuum, in its lowest form found, whatever its form in a real solid, liquid or vapour. Molecules are chosen to fill series, and some have never been made.", "series": ["Loss of Br from MH2Br as a radical, in the gas", "Loss of X from SbH2X as a radical, in the gas", "Loss of Br from SbBrZ2 as a radical, in the gas"], "method": {"program": "The DFT code, in Gaussian basis sets, with all electrons and scalar relativity (X2C).", "structures": "Shapes, conformers and spins were searched with the learned potential OrbMol-v2. The lowest few of each spin were then relaxed in PBE0-D3(BJ), which also gave the harmonic vibrations. That used x2c-TZVPPall on C and H, and the energies' basis on other atoms.", "energies": "Single points on those structures, each with a search for lower electronic states, in x2c-TZVPPall (quadruple zeta from K on) with added diffuse functions, and with no counterpoise correction. Open shells are unrestricted, and so is a singlet where that lowers it. Each species has the spin that is lowest in ωB97M-V, which is the main method. ωB97M(2) is a double hybrid.", "CCSD(T)": "On restricted Hartree–Fock orbitals, in x2c-TZVPPall, plus MP2's change on going to x2c-QZVPPall with added diffuse functions. Hf to Hg instead have cc-pwCVTZ-PP and cc-pwCVQZ-PP, with core potentials. The valence is correlated, with any shells just under it, and the rest is frozen. It isn't extrapolated to a complete basis.", "thermal_terms": "An ideal gas at 1 bar, of rigid rotors with PBE0-D3(BJ)'s unscaled harmonic vibrations. The entropy of modes under about 100 cm⁻¹ is damped by Grimme's formula. Only one conformer counts, so entropies and free energies of floppy molecules are rough. All the methods share these terms, and the spin–orbit shift.", "charges_and_bond_orders": "Intrinsic charges and spin populations come from the DFT code's own form of intrinsic atomic orbitals, and bond orders are Wiberg–Mayer indices in similar orbitals.", "spin_orbit_coupling": "Its shift is that of self-consistent two-component PBE0, in a triple-zeta basis with spin–orbit core potentials on heavy atoms. A light degenerate radical has its first-order lowering instead, and a free F, Cl or Br atom has its hydride's shift plus that lowering (an atom's from the DFT code's built-in PBE atom)."}, "check_against_measurements": "On 36 measured main-group bond enthalpies (nearly all to H, halogens or alkyls, and none of them to Ga or In), ωB97M-V is off by a mean of 10 kJ/mol (3.1%), and passes the marks that were set beforehand. Its changes between like molecules are 18% off, and 40 of the 40 clear ones have the right sign. The other methods' mean errors are PBE0-D3(BJ) 4.7% on 39, r²SCAN-D4 5.4% on 39, ωB97M(2) 3.3%, CCSD(T) 3.3% on 38. Cases that the two ωB97M functionals were probably fitted to don't count for those.", "check_of_the_search": "Of 139 random reactions that were searched again, with 2.5 times the effort and other random starts, 0 of 263 species and 2 of 32 saddles came out over 4 kJ/mol lower. The largest fall in a barrier was 41 kJ/mol (13%). The reaction enthalpies moved by a mean of 0.1 kJ/mol (0.04%). That leaves out 1 whose repeat hadn't ended.", "products_less_reactants": {"enthalpy_at_298_K_kJ_per_mol": {"ωB97M-V": 254.8, "PBE0-D3(BJ)": 266.9, "r²SCAN-D4": 265.2, "ωB97M(2)": 265.1, "CCSD(T)": 259.2}, "agreement": "The 5 values agree on its sign. They span 12 kJ/mol, or 5% of ωB97M-V's.", "its_parts_kJ_per_mol": {"ωB97M-V electronic energy": 275.5, "spin–orbit shift": -16.2, "PBE0-D3(BJ) zero-point energy": -8.7, "heating to 298 K": 4.1}, "PBE0-D3(BJ)_entropy_at_298_K_J_per_mol_K": 119, "ωB97M-V_Gibbs_energy_at_1_bar_kJ_per_mol": {"298 K": 219, "500 K": 195, "700 K": 171}, "D3(BJ)_dispersion's_part_of_PBE0's_value_kJ_per_mol": 5.1}, "the_broken_bond_in_PBE0-D3(BJ)": {"ligand": "Br", "distances_Å": {"Sb–Br": 2.512}, "bond_order": 0.9, "relaxed_force_constant_N_per_m": 181, "ligand's_intrinsic_charge_e": -0.33, "ligand's_Bader_charge_e": -0.49, "electronic_energy_to_part_the_unrelaxed_fragments_kJ_per_mol": 287, "their_relaxation_afterwards_kJ_per_mol": {"the rest": 0, "the ligand": 0}}, "ceilings_on_the_rate": {"method": "A rough ceiling, as no path was searched: the equilibrium constant, times the rate at which the two products would rejoin if every collision of hard spheres 5 Å across did so, and at most kT/h. A barrier to rejoining, a change of spin or the need to line up makes the real rate lower, perhaps by powers of ten. It's the forward rate alone, in the high-pressure limit, so a small molecule at a reactor's pressure can be far slower, and a surface far faster. The rates aren't checked against measurements, and an error of 10 kJ/mol changes one 8-fold at 300 °C. The methods share their entropies, whose error can be tenfold too, and isn't in the spread.", "200 °C": {"log10_of_the_rate_per_s": {"ωB97M-V": -12.2, "PBE0-D3(BJ)": -13.5, "r²SCAN-D4": -13.3, "ωB97M(2)": -13.3, "CCSD(T)": -12.6}, "spread_across_methods_in_powers_of_ten": 1.3, "in_ωB97M-V": {"set_by": "the products' parting", "ΔH_kJ_per_mol": 255, "log10_of_the_prefactor_of_exp(−ΔH/RT)_per_s": 16.0}}, "300 °C": {"log10_of_the_rate_per_s": {"ωB97M-V": -7.3, "PBE0-D3(BJ)": -8.4, "r²SCAN-D4": -8.2, "ωB97M(2)": -8.2, "CCSD(T)": -7.7}, "spread_across_methods_in_powers_of_ten": 1.1, "in_ωB97M-V": {"set_by": "the products' parting", "ΔH_kJ_per_mol": 255, "log10_of_the_prefactor_of_exp(−ΔH/RT)_per_s": 16.0}}, "400 °C": {"log10_of_the_rate_per_s": {"ωB97M-V": -3.9, "PBE0-D3(BJ)": -4.8, "r²SCAN-D4": -4.7, "ωB97M(2)": -4.7, "CCSD(T)": -4.2}, "spread_across_methods_in_powers_of_ten": 0.9, "in_ωB97M-V": {"set_by": "the products' parting", "ΔH_kJ_per_mol": 255, "log10_of_the_prefactor_of_exp(−ΔH/RT)_per_s": 15.9}}}, "species": [{"species": "SbH2Br", "name": "bromodihydridoantimony", "formula": "H2BrSb", "spin": "singlet", "starts_relaxed": {"by the learned potential": 16, "by DFT, until clearly higher": 3}, "in_PBE0-D3(BJ)": {"bonds_to_the_centre": [{"ligand": "H", "count": 2, "distances_Å": {"Sb–H": 1.712}, "bond_order": 0.97, "relaxed_force_constant_N_per_m": 224, "ligand's_intrinsic_charge_e": -0.09}, {"ligand": "Br", "count": 1, "distances_Å": {"Sb–Br": 2.512}, "bond_order": 0.9, "relaxed_force_constant_N_per_m": 181, "ligand's_intrinsic_charge_e": -0.33}], "angles_degrees": {"Br–Sb–H": [94], "H–Sb–H": [90]}, "centre's_charge_e": {"intrinsic": 0.5, "Bader": 1.12}, "dipole_moment_D": 2.2, "highest_filled_level_eV": -7.52, "orbital_gap_eV": 5.57, "zero_point_energy_kJ_per_mol": 37.1, "entropy_at_298_K_J_per_mol_K": 290, "strongest_harmonic_infrared_bands_[cm⁻¹,km/mol]": [[252, 20], [610, 32], [835, 28], [1955, 281]], "atoms_Å": "Sb 0.000 0.000 0.000; H -0.403 1.049 1.292; H -0.836 -1.284 0.764; Br -1.959 0.684 -1.415"}}, {"species": "SbH2", "name": "antimony dihydride", "formula": "H2Sb", "spin": "doublet", "⟨S²⟩_in_ωB97M-V": 0.754, "starts_relaxed": {"by the learned potential": 8, "by DFT, until clearly higher": 3}, "in_PBE0-D3(BJ)": {"bonds_to_the_centre": [{"ligand": "H", "count": 2, "distances_Å": {"Sb–H": 1.712}, "bond_order": 0.99, "relaxed_force_constant_N_per_m": 225, "ligand's_intrinsic_charge_e": -0.09}], "angles_degrees": {"H–Sb–H": [90]}, "centre's_charge_e": {"intrinsic": 0.17, "Bader": 0.66}, "centre's_intrinsic_spin_population": 1.05, "dipole_moment_D": 0.24, "highest_filled_level_eV": -6.38, "orbital_gap_eV": 3.27, "zero_point_energy_kJ_per_mol": 28.4, "entropy_at_298_K_J_per_mol_K": 235, "strongest_harmonic_infrared_bands_[cm⁻¹,km/mol]": [[839, 34], [1955, 329]], "atoms_Å": "Sb 0.000 0.000 0.000; H -0.379 -0.362 1.630; H 1.387 -0.999 0.090"}}, {"species": "Br", "name": "bromine atom", "formula": "Br", "smiles": "[Br]", "spin": "doublet", "⟨S²⟩_in_ωB97M-V": 0.752}], "run_times": ["search over shapes, conformers and spins, with the learned potential OrbMol-v2, 2 runs (3 to 4 atoms): 14 to 17 s each on 4 vCPUs (AMD EPYC).", "PBE0-D3(BJ) relaxations and vibrations, in the DFT code, 3 runs (1 to 4 atoms): 7 to 151 s each on 4 vCPUs (AMD EPYC, Intel Xeon).", "single points in four functionals, with PBE0's charges and bond orders, in the DFT code, 3 runs (1 to 4 atoms): 12 to 53 s each on 4 vCPUs (AMD EPYC, Intel Xeon).", "PBE0 single points without and with spin–orbit coupling, in the DFT code, 3 runs (2 to 4 atoms): 3 to 8 s each on 4 vCPUs (AMD EPYC).", "CCSD(T) in a triple-zeta basis, and MP2 in a quadruple-zeta one, in the DFT code (4 atoms): 14 s on 8 vCPUs (AMD EPYC).", "CCSD(T) in a triple-zeta basis, and MP2 in a quadruple-zeta one, in the DFT code, 2 runs (1 to 3 atoms): 4 to 6 s each on 4 vCPUs (AMD EPYC).", "PBE0-D3(BJ) single points of the two unrelaxed fragments, in the DFT code (3 atoms): 9 s on 4 vCPUs (AMD EPYC)."]}